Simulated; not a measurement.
{"formula": "Fe5RhIr2", "space_group": "I4/mmm", "property": "optical response and colour of a metal", "method": {"name": "r²SCAN", "program": "dft", "known_error": "In our tests on 21 metals, its reflectance near 633 nm missed the measured one by 4 percentage points in the median, but by 19 to 28 in copper, TiN and AuAl₂, and in an earlier test by 38 in VN."}, "notes": ["The spectrum is that of independent particles, without local fields or spin–orbit coupling. The free electrons' damping isn't calculated, but taken as 0.1 eV. The transitions between bands are smeared by 0.1 eV, and their lifetimes, which would smooth peaks and dips, are left out.", "A reflectance is a flat surface's at normal incidence, and the colour is that of its mirror reflection in daylight. They and ε are means over polarisations. The film is free-standing and has that mean ε, and the sunlight is AM1.5G. The sphere is far smaller than the wavelength, and a value for a range is a mean over photon energy. The dip is the lowest clear local minimum from 390 to 750 nm, and its place is only rough.", "These are the figures of the magnetic order that is given, and can change much with that order. The plasma energy and colour can be far off if the moments are false.", "The lowest plasmon is taken as the first energy at which ε₁ rises through zero with an ε₂ under 2, or under 5 if that zero is sharp. The strongest peak of energy loss can lie far higher. Over 8 eV ε₁ often grazes zero, so the plasmon can be many eV wide, and another zero could have counted. Its energy hasn't been tested against measurement.", "The remaining notes are on the crystal's structure and ground state.", "The magnetic orders were compared without spin–orbit coupling, which is strong on Rh and Ir, and can change which is lowest.", "r²SCAN can give a metal moments that are too large, or that the real one lacks, and can choose the wrong order."], "values": {"unscreened_plasma_energy_of_free_electrons_eV": 4.75, "least_unscreened_plasma_energy_over_polarisations_eV": 4.66, "polarisation_of_plasmon_and_onset": "none, as they are those of the mean ε", "lowest_plasmon_eV": 20.05, "interband_onset_eV": null, "reflectance_percent": {"450 nm": 54, "550 nm": 53, "633 nm": 52, "650 nm": 52}, "permittivity_at_633_nm": {"ε1": 4.7, "ε2": 22}, "dip_in_reflectance": {"wavelength_nm": 660, "reflectance_percent": 52}, "interband_ε2": {"0.5 eV": 69, "0.75 eV": 60, "1 eV": 36, "1.25 eV": 28, "1.5 eV": 21, "2 eV": 22, "3 eV": 20, "5 eV": 8.1}, "colour_CIELAB": {"L*": 78, "a*": -1, "b*": -1, "C*": 1}, "sunlight_absorbed_by_an_opaque_piece_percent": 40, "daylight_through_a_10_nm_film_percent": 19, "width_of_hyperbolic_range_eV": 0.0, "absorption_of_a_small_sphere_in_water_um2_per_um3": {"400 to 700 nm": 11, "700 to 1350 nm": 5.5}, "mean_interband_ε2_from_800_to_2500_nm": 43}, "structure": {"cell": {"a": 5.955, "c": 5.936}, "sites": [["Fe", "2a", 0, 0, 0], ["Fe", "8f", 0.25, 0.25, 0.25], ["Rh", "2b", 0, 0, 0.5], ["Ir", "4c", 0, 0.5, 0]], "relaxed_in": "r²SCAN", "starting_structure": "a calculated one from the Alexandria database"}, "ground_state": {"method": "r²SCAN", "program": "dft", "energy_above_hull_meV_per_atom": 0, "magnetic_order": "ferromagnetic"}, "notes_on_the_results": {"notes": ["The free electrons' plasma energy is 4.75 eV (4.8 across c and 4.7 along c). The mean ε₁ first rises through zero at 1.59 eV, but with an ε₂ of 21 that is too damped to count as a plasmon. The lowest zero that is sharp, or has little loss, is the plasmon at 20.05 eV.", "Up to 8 eV, the mean ε₂ of the transitions between bands has a local peak of 86 at 0.6 eV. It is already over 1 at 0.3 eV, the lowest energy that is looked at, so no onset is given. A clear window, in which it stays under 1 just above the plasmon, is looked for only where the plasmon lies under 5 eV.", "At 633 nm, depending on the polarisation, it reflects 51% across c and 54% along c, a contrast of 3 points.", "The absorption of a small sphere of it in water has no strong, clear peak between 0.5 and 5 eV, but rises to 65 μm² per μm³ by 5 eV. The sphere's plasmon needs ε₁ near −3.5 and a small ε₂.", "From 2.55 eV to 2.84 eV, ε₁ is negative for one polarisation and positive for another, and that is the widest of several such stretches. But to count as hyperbolic it has to be larger in size than ε₂ in both, and no such range is 0.05 eV wide. Within that stretch it comes nearest at 2.68 eV, where ε is 1.5 + 22i across c and −0.99 + 21i along c."]}, "run_times": {"this_property": ["r²SCAN single point with independent-particle optics (8 atoms, 864 k-points, 151 bands, k·p interpolation between the k-points, spin-polarised): 5.0 min on 4 vCPUs (AMD EPYC)."]}}